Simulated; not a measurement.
{"formula": "Rh4AgGa5", "space_group": "P4/mmm", "property": "optical response and colour of a metal", "method": {"name": "r²SCAN", "program": "dft", "known_error": "In our tests on 21 metals, its reflectance near 633 nm missed the measured one by 4 percentage points in the median, but by 19 to 28 in copper, TiN and AuAl₂, and in an earlier test by 38 in VN."}, "notes": ["The spectrum is that of independent particles, without local fields or spin–orbit coupling. The free electrons' damping isn't calculated, but taken as 0.1 eV. The transitions between bands are smeared by 0.1 eV, and their lifetimes, which would smooth peaks and dips, are left out.", "A reflectance is a flat surface's at normal incidence, and the colour is that of its mirror reflection in daylight. They and ε are means over polarisations. The film is free-standing and has that mean ε, and the sunlight is AM1.5G. The sphere is far smaller than the wavelength, and a value for a range is a mean over photon energy.", "The lowest plasmon is taken as the first energy at which ε₁ rises through zero with an ε₂ under 2, or under 5 if that zero is sharp. The strongest peak of energy loss can lie far higher. Over 8 eV ε₁ often grazes zero, so the plasmon can be many eV wide, and another zero could have counted. Its energy hasn't been tested against measurement."], "values": {"unscreened_plasma_energy_of_free_electrons_eV": 3.98, "least_unscreened_plasma_energy_over_polarisations_eV": 3.88, "polarisation_of_plasmon_and_onset": "none, as they are those of the mean ε", "lowest_plasmon_eV": 18.43, "interband_onset_eV": null, "reflectance_percent": {"450 nm": 47, "550 nm": 53, "633 nm": 59, "650 nm": 59}, "permittivity_at_633_nm": {"ε1": -5.1, "ε2": 17}, "interband_ε2": {"0.5 eV": 43, "0.75 eV": 44, "1 eV": 43, "1.25 eV": 38, "1.5 eV": 30, "2 eV": 17, "3 eV": 11, "5 eV": 6.5}, "plasmonic_quality_−ε1/ε2_at_633_nm": 0.3, "colour_CIELAB": {"L*": 78, "a*": 2, "b*": 7, "C*": 7}, "sunlight_absorbed_by_an_opaque_piece_percent": 41, "daylight_through_a_10_nm_film_percent": 29, "width_of_hyperbolic_range_eV": 0.0, "absorption_of_a_small_sphere_in_water_um2_per_um3": {"400 to 700 nm": 18, "700 to 1350 nm": 4.6}, "mean_interband_ε2_from_800_to_2500_nm": 40}, "structure": {"cell": {"a": 2.997, "c": 15.825}, "sites": [["Rh", "2g", 0, 0, 0.213], ["Rh", "2g", 0, 0, 0.405], ["Ag", "1a", 0, 0, 0], ["Ga", "1d", 0.5, 0.5, 0.5], ["Ga", "2h", 0.5, 0.5, 0.1181], ["Ga", "2h", 0.5, 0.5, 0.3087]], "relaxed_in": "r²SCAN", "starting_structure": "a calculated one from the Alexandria database"}, "ground_state": {"method": "r²SCAN", "program": "dft", "energy_above_hull_meV_per_atom": 76, "magnetic_order": "none"}, "notes_on_the_results": {"notes": ["The free electrons' plasma energy is 3.98 eV (4.0 across c and 3.9 along c). The mean ε₁ first rises through zero at 0.78 eV, but with an ε₂ of 47 that is too damped to count as a plasmon. The lowest zero that is sharp, or has little loss, is the plasmon at 18.43 eV.", "Up to 8 eV, the mean ε₂ of the transitions between bands has a local peak of 8.7 at 6.3 eV. It is already over 1 at 0.3 eV, the lowest energy that is looked at, so no onset is given. A clear window, in which it stays under 1 just above the plasmon, is looked for only where the plasmon lies under 5 eV.", "At 633 nm, by axis, ε is −0.77 + 18i across c and −14 + 16i along c. Depending on the polarisation, it reflects 53% across c and 70% along c, a contrast of 18 points by the unrounded values.", "Between 0.5 and 5 eV, a small sphere of it in water absorbs with its most prominent peak at 4.71 eV, where its cross-section for each volume is 54 μm² per μm³ and ε is −0.11 + 6.2i for the polarisation that absorbs most. The sphere's plasmon needs ε₁ near −3.5 and a small ε₂.", "From 3.82 eV to 4.73 eV, ε₁ is negative for one polarisation and positive for another, and that is the widest of several such stretches. But to count as hyperbolic it has to be larger in size than ε₂ in both, and no such range is 0.05 eV wide. Within that stretch it comes nearest at 4.32 eV, where ε is 1.2 + 8.1i across c and −1.1 + 7.4i along c."]}, "run_times": {"this_property": ["r²SCAN single point with independent-particle optics (10 atoms, 400 k-points, 143 bands, k·p interpolation between the k-points): 1.7 min on 4 vCPUs (AMD EPYC)."]}}